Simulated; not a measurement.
{"material": "amorphous SiO₂/largely crystalline HfO₂ with an oxide layer of 50% Ce and 50% Sr", "family": "dipole layers between amorphous silica and largely crystalline hafnia", "design": {"dopant": "Sr", "codopant": "Ce", "share": 50}, "added_cations_1e14_per_cm2": {"Ce": 3.63, "Sr": 3.63}, "method": "Learned potentials made this structure. NEP89 quenched the two films, and PET-MAD relaxed them, and then, with every mass set to 25 u, melted the middle of the stack at 5000 K, held it at 3200 K for 4.5 ps, cooled it to 1400 K in 9 ps and then to 100 K, and relaxed it. r²SCAN at 500 eV (PAW, Γ point, dipole correction) then relaxed it for up to 12 steps, towards 0.12 eV/Å. Atoms tagged 0 stayed where the potentials put them, and those tagged 2 moved as one body. The undoped stacks' and crystalline oxides' values were calculated beforehand in the DFT code, with the same PAW files. A threshold shift is the vacuum step of a blank, which is the same stack with a layer of HfO₂, less this stack's.", "check_against_measurements": "This method missed its check: for six elements, differences between mean shifts were 0.32 V off, where 0.25 was allowed and predicting no change gives 0.44. That supports a large change's direction, and not its size. The other quantities are unchecked. No measured shift was compared for Ce. Measured with Sr alone, in other stacks: the most negative of five caps of unknown dose (Kirsch et al., Applied Physics Letters, 2008), whose shifts were 0.25 to 0.6 V in size (Sivasubramani et al., VLSI Symposium 2007).", "limits": "There is no silicon channel, gate metal or fixed charge, and the layer was put at the interface by hand. The potentials have no explicit long-range electrostatics. PET-MAD's energies favour large dipoles more than r²SCAN's do, so it probably exaggerates differences between layers. The slab's free faces can set its gap. The melt's height is fixed by an assumed volume for each oxide, which the added thickness mostly repeats.", "note": "This is one small glass. Its step scatters from glass to glass by 0.6 to 1.2 V, depending on the layer, so only the mean of many is a prediction. A state's shares are as the DFT code divides it among the atoms, and another division would give other shares.", "zero_of_the_shifts": "The blank only adds HfO₂ to HfO₂, which should shift nothing, yet its vacuum step lies 0.26 ± 0.05 V from that of the stack with no layer, for an unknown cause. So the zero of these shifts is unsure by about that much, and those from the blank were mostly more negative than the measured ones.", "threshold_shift_of_all_cells_V": {"mean": -0.709, "standard_error": 0.071, "cells": 123, "mean_from_the_stack_with_no_layer": -0.44}, "r2SCAN": {"vacuum_step_hafnia_less_silica_eV": -0.402, "slab_gap_eV": 1.073, "highest_filled_state_shares": {"O": 0.95, "Si": 0.0, "Hf": 0.04, "Ce": 0.0, "Sr": 0.0}, "lowest_empty_state_shares": {"O": 0.03, "Si": 0.0, "Hf": 0.0, "Ce": 0.97, "Sr": 0.0}, "threshold_shift_V": -0.769, "largest_force_left_eV_per_angstrom": 0.075, "dopants": {"Ce": {"effective_coordination_number": 4.84, "oxygen_bond_angstrom": 2.244, "share_of_its_oxygens_on_Si": 0.38, "share_of_its_oxygens_on_Hf": 0.67}, "Sr": {"effective_coordination_number": 5.34, "oxygen_bond_angstrom": 2.576, "share_of_its_oxygens_on_Si": 0.26, "share_of_its_oxygens_on_Hf": 0.78}}, "Si_O_Si_bridges": 42, "oxygens_on_one_Si": 12, "O_O_bonds": 0}, "structure_from_the_learned_potentials": {"cell_angstrom": [10.5, 10.5, 29.0], "elements": "O O O O O Si Si O O O O O O O Si O O Si O O O Si Si Si Si O O Si O O O Si O Si O O O O O O O Si O O O Si O Si O O Si Si O O Si O Si O O Si Si O O O Si O Si O O Si O Si Hf Hf Hf Hf Hf O O O O Hf O O Hf O Hf Hf Hf O O O O Hf O Hf O O O O O O O O O O O O O O O Hf Hf O Hf O Hf O O O Hf O Hf O O O O Hf O Hf O Hf Hf Hf O O O O O O O O O Hf O Ce O Ce Sr O O O O Sr O Sr O O Sr Ce O O O Ce", "tags": "11101111001111100001111010001011000001101101100001000001001011000110000121212121212221212211122211122221221121121221221211112211111121221221221111111111111111111111", "positions_angstrom": [[5.121, 9.196, 13.535], [2.342, 7.433, 10.262], [2.082, 4.769, 9.976], [6.349, 4.383, 5.654], [6.889, 9.042, 9.076], [2.884, 5.931, 10.794], [4.351, 2.128, 13.259], [4.42, 5.56, 10.433], [3.03, 7.819, 6.006], [0.044, 4.913, 8.384], [0.021, 0.473, 9.647], [4.959, 4.314, 15.808], [7.276, 9.164, 11.758], [6.837, 6.382, 14.32], [5.659, 9.111, 12.04], [4.617, 9.996, 6.175], [5.6, 1.878, 5.66], [1.66, 4.864, 8.441], [2.139, 3.711, 7.409], [2.536, 5.939, 12.338], [5.239, 7.657, 11.455], [7.797, 5.733, 13.159], [2.473, 8.771, 9.332], [7.954, 4.515, 5.918], [5.81, 6.321, 10.725], [3.749, 8.804, 8.355], [10.024, 2.492, 7.34], [2.183, 3.877, 5.788], [6.181, 2.852, 10.098], [4.959, 3.397, 7.734], [3.332, 7.449, 14.554], [9.464, 1.467, 10.385], [3.728, 3.622, 5.358], [8.817, 10.15, 6.054], [9.662, 0.844, 5.323], [1.021, 2.878, 5.192], [1.15, 9.013, 8.353], [5.033, 10.259, 11.076], [6.524, 6.519, 9.293], [2.187, 6.271, 7.846], [1.2, 2.646, 16.051], [3.676, 0.608, 10.806], [5.723, 0.973, 8.133], [9.305, 8.757, 9.973], [2.547, 9.999, 10.403], [6.803, 7.678, 8.205], [1.872, 5.429, 5.379], [10.202, 9.527, 8.837], [5.679, 7.827, 7.036], [0.633, 9.749, 16.76], [5.149, 3.364, 6.106], [10.038, 2.383, 5.712], [9.385, 9.998, 7.556], [8.171, 4.303, 7.534], [5.798, 0.552, 6.551], [3.851, 1.734, 9.663], [9.48, 3.697, 8.282], [8.848, 3.365, 5.172], [8.031, 0.637, 10.217], [4.233, 8.568, 6.841], [7.844, 9.529, 10.285], [9.208, 2.947, 9.685], [7.244, 10.468, 6.171], [8.555, 5.945, 5.402], [9.135, 7.288, 6.121], [3.503, 2.126, 14.614], [5.214, 2.301, 8.933], [8.223, 7.359, 7.48], [0.26, 7.228, 6.299], [1.817, 6.752, 6.334], [8.934, 8.699, 5.32], [4.311, 8.689, 14.881], [0.931, 1.35, 23.392], [6.128, 3.96, 17.412], [3.526, 3.101, 22.307], [2.521, 10.004, 17.197], [8.774, 6.6, 22.283], [3.443, 2.76, 20.202], [2.409, 4.849, 22.011], [4.697, 2.394, 17.541], [7.654, 4.851, 21.999], [7.316, 7.335, 16.128], [4.896, 3.105, 23.78], [7.339, 10.095, 23.817], [6.191, 1.349, 23.403], [8.714, 10.169, 20.194], [3.527, 6.602, 22.304], [3.128, 3.226, 16.321], [8.772, 10.1, 22.283], [2.083, 3.098, 23.828], [6.408, 0.976, 19.203], [5.406, 8.253, 16.002], [0.688, 6.774, 19.269], [6.191, 4.85, 23.4], [10.141, 3.1, 23.759], [0.935, 4.848, 23.394], [9.312, 7.752, 16.547], [0.076, 9.614, 13.891], [5.132, 4.673, 18.987], [4.936, 1.357, 21.821], [4.936, 8.351, 21.82], [7.34, 6.6, 23.814], [2.082, 6.601, 23.82], [7.154, 8.379, 18.064], [7.655, 8.35, 21.996], [10.183, 1.354, 21.802], [2.63, 4.684, 17.696], [8.75, 3.273, 20.152], [10.184, 8.354, 21.804], [9.16, 6.492, 12.945], [0.888, 9.871, 19.556], [6.192, 8.348, 23.398], [9.989, 4.937, 19.578], [7.339, 3.102, 23.816], [0.935, 8.351, 23.391], [9.999, 4.574, 17.605], [3.524, 10.104, 22.303], [4.895, 10.104, 23.775], [7.588, 9.388, 15.393], [2.08, 10.101, 23.824], [2.013, 8.232, 19.797], [3.405, 6.623, 20.199], [4.46, 1.158, 19.328], [3.379, 10.15, 20.229], [10.142, 6.602, 23.758], [4.895, 6.602, 23.78], [5.844, 1.464, 13.179], [8.31, 1.458, 19.301], [8.672, 6.496, 20.073], [9.568, 9.874, 15.531], [4.564, 10.181, 17.893], [3.166, 4.692, 19.531], [8.772, 3.101, 22.284], [1.342, 1.574, 19.842], [2.408, 1.353, 22.009], [10.183, 4.849, 21.806], [2.644, 8.179, 17.934], [2.41, 8.354, 22.01], [4.934, 4.855, 21.821], [2.475, 1.312, 18.225], [10.139, 10.106, 23.757], [7.655, 1.35, 22.005], [9.46, 1.383, 15.324], [9.889, 2.662, 16.839], [1.154, 3.659, 19.854], [9.278, 8.621, 18.773], [8.545, 0.043, 17.643], [7.11, 2.8, 12.05], [0.593, 7.686, 12.593], [4.72, 3.645, 12.765], [7.023, 5.748, 17.273], [7.775, 2.687, 17.519], [3.279, 1.346, 12.209], [6.133, 6.79, 19.681], [10.282, 1.754, 18.566], [0.873, 1.469, 13.693], [3.4, 9.914, 15.421], [7.95, 4.113, 13.439], [1.18, 6.382, 16.687], [6.445, 10.334, 16.99], [2.507, 4.804, 15.04], [6.817, 5.562, 11.751], [9.574, 1.823, 11.934], [4.12, 5.448, 14.036]]}, "structure_after_r2SCAN": {"cell_angstrom": [10.5, 10.5, 29.0], "elements": "O O O O O Si Si O O O O O O O Si O O Si O O O Si Si Si Si O O Si O O O Si O Si O O O O O O O Si O O O Si O Si O O Si Si O O Si O Si O O Si Si O O O Si O Si O O Si O Si Hf Hf Hf Hf Hf O O O O Hf O O Hf O Hf Hf Hf O O O O Hf O Hf O O O O O O O O O O O O O O O Hf Hf O Hf O Hf O O O Hf O Hf O O O O Hf O Hf O Hf Hf Hf O O O O O O O O O Hf O Ce O Ce Sr O O O O Sr O Sr O O Sr Ce O O O Ce", "tags": "11101111001111100001111010001011000001101101100001000001001011000110000121212121212221212211122211122221221121121221221211112211111121221221221111111111111111111111", "positions_angstrom": [[4.868, 9.178, 13.38], [2.378, 7.404, 10.24], [2.091, 4.731, 9.961], [6.349, 4.383, 5.654], [6.874, 9.028, 9.086], [2.911, 5.894, 10.749], [4.337, 2.126, 13.203], [4.438, 5.5, 10.381], [3.03, 7.819, 6.006], [0.044, 4.913, 8.384], [0.01, 0.483, 9.637], [4.867, 4.33, 15.669], [7.225, 9.173, 11.755], [6.738, 6.406, 14.153], [5.595, 9.089, 11.964], [4.617, 9.996, 6.175], [5.6, 1.878, 5.66], [1.66, 4.864, 8.441], [2.139, 3.711, 7.409], [2.551, 5.861, 12.281], [5.26, 7.607, 11.386], [7.776, 5.726, 13.092], [2.47, 8.756, 9.326], [7.954, 4.515, 5.918], [5.826, 6.265, 10.669], [3.749, 8.804, 8.355], [10.024, 2.492, 7.34], [2.183, 3.877, 5.788], [6.146, 2.824, 10.101], [4.959, 3.397, 7.734], [3.003, 7.483, 14.38], [9.44, 1.464, 10.369], [3.728, 3.622, 5.358], [8.817, 10.15, 6.054], [9.662, 0.844, 5.323], [1.021, 2.878, 5.192], [1.15, 9.013, 8.353], [5.023, 10.242, 10.97], [6.528, 6.48, 9.24], [2.187, 6.271, 7.846], [1.096, 2.615, 15.879], [3.662, 0.596, 10.749], [5.723, 0.973, 8.133], [9.29, 8.763, 9.965], [2.525, 9.983, 10.394], [6.803, 7.678, 8.205], [1.872, 5.429, 5.379], [10.202, 9.527, 8.837], [5.679, 7.827, 7.036], [0.431, 9.718, 16.596], [5.149, 3.364, 6.106], [10.038, 2.383, 5.712], [9.385, 9.998, 7.556], [8.171, 4.303, 7.534], [5.798, 0.552, 6.551], [3.804, 1.724, 9.601], [9.48, 3.697, 8.282], [8.848, 3.365, 5.172], [8.016, 0.628, 10.209], [4.233, 8.568, 6.841], [7.833, 9.523, 10.291], [9.19, 2.946, 9.676], [7.244, 10.468, 6.171], [8.555, 5.945, 5.402], [9.135, 7.288, 6.121], [3.467, 2.12, 14.538], [5.191, 2.292, 8.924], [8.223, 7.359, 7.48], [0.26, 7.228, 6.299], [1.817, 6.752, 6.334], [8.934, 8.699, 5.32], [4.033, 8.685, 14.724], [0.828, 1.39, 23.163], [6.035, 3.999, 17.266], [3.423, 3.14, 22.078], [2.312, 10.057, 17.057], [8.671, 6.64, 22.055], [3.341, 2.807, 19.989], [2.306, 4.889, 21.783], [4.63, 2.422, 17.377], [7.552, 4.891, 21.77], [7.135, 7.392, 15.963], [4.794, 3.144, 23.552], [7.236, 10.135, 23.588], [6.088, 1.389, 23.174], [8.62, 10.204, 19.964], [3.424, 6.642, 22.076], [3.004, 3.215, 16.217], [8.669, 10.14, 22.054], [1.98, 3.138, 23.6], [6.289, 0.974, 18.986], [5.166, 8.193, 15.779], [0.558, 6.821, 19.034], [6.088, 4.89, 23.172], [10.038, 3.14, 23.53], [0.832, 4.888, 23.165], [9.131, 7.792, 16.337], [-0.008, 9.62, 13.732], [5.023, 4.719, 18.81], [4.833, 1.396, 21.593], [4.834, 8.39, 21.592], [7.237, 6.64, 23.586], [1.979, 6.641, 23.592], [6.969, 8.46, 17.826], [7.552, 8.39, 21.768], [10.08, 1.394, 21.574], [2.531, 4.722, 17.525], [8.634, 3.32, 19.927], [10.081, 8.394, 21.575], [9.16, 6.459, 12.92], [0.792, 9.913, 19.288], [6.09, 8.388, 23.17], [9.863, 4.977, 19.353], [7.236, 3.141, 23.588], [0.832, 8.391, 23.163], [9.896, 4.607, 17.377], [3.421, 10.143, 22.075], [4.792, 10.143, 23.547], [7.403, 9.418, 15.174], [1.978, 10.141, 23.596], [1.881, 8.256, 19.606], [3.29, 6.677, 19.975], [4.347, 1.197, 19.141], [3.251, 10.189, 20.0], [10.039, 6.641, 23.53], [4.792, 6.642, 23.552], [5.817, 1.43, 13.17], [8.184, 1.495, 19.101], [8.56, 6.546, 19.83], [9.404, 9.886, 15.312], [4.394, 10.251, 17.651], [3.062, 4.74, 19.359], [8.67, 3.141, 22.055], [1.214, 1.643, 19.64], [2.305, 1.393, 21.78], [10.081, 4.889, 21.577], [2.518, 8.228, 17.744], [2.308, 8.394, 21.782], [4.831, 4.895, 21.592], [2.355, 1.414, 18.012], [10.036, 10.146, 23.529], [7.552, 1.39, 21.777], [9.336, 1.39, 15.124], [9.759, 2.694, 16.632], [1.036, 3.705, 19.637], [9.176, 8.691, 18.518], [8.408, 0.082, 17.426], [7.105, 2.772, 12.06], [0.699, 7.61, 12.686], [4.752, 3.627, 12.712], [6.897, 5.796, 17.109], [7.669, 2.712, 17.333], [3.284, 1.346, 12.144], [6.018, 6.865, 19.481], [10.154, 1.776, 18.351], [0.87, 1.454, 13.604], [3.145, 9.93, 15.253], [7.912, 4.117, 13.446], [1.108, 6.424, 16.5], [6.278, 10.401, 16.773], [2.43, 4.781, 14.895], [6.863, 5.501, 11.658], [9.529, 1.837, 11.914], [4.08, 5.472, 13.977]]}, "run_times": ["melt and quench of 2 cells with the learned potential PET-MAD, 64 runs (164 atoms): 2,319 to 6,924 s each on 4 vCPUs (AMD EPYC, Intel Xeon).", "r²SCAN relaxation, 128 runs (164 atoms): 512 to 8,379 s each on 16 vCPUs (AMD EPYC, Intel Xeon).", "HSE06 single point, 4 runs (164 atoms): 915 to 1,430 s each on 16 vCPUs (Intel Xeon)."]}